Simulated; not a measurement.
{"formula": "Nb2CoAu", "space_group": "P4/mmm", "property": "Mössbauer parameters", "of": {"nucleus": "197Au"}, "method": {"name": "r²SCAN", "program": "dft", "known_error": "Those of linear gold(I) were 11 to 38% too small, and those of square-planar gold(III) up to 1.9 mm/s off, most of all where the measured one is near zero. These runs use the DFT code's usual PAW data, as the ground state did."}, "notes": ["The hyperfine field rests on the calculated magnetic order, leaves out its orbital and dipolar parts, which can be as large, and isn't given as a value. It has hardly been tested at this nucleus, and may be several times off.", "Spin–orbit coupling is left out, which can move the gradients at and beside Au. In our tests it moved some heavy elements' by next to nothing, and Bi's in Bi₂Se₃ by over half.", "The gradients are those of the magnetic state, whose order, uneven filling of the orbitals or slight distortion can give a site a gradient or an asymmetry that the structure's symmetry forbids.", "The line was fitted to shifts from −1.47 to +2.45 mm/s, so one outside that range may be further off.", "The remaining notes are on the crystal's structure and ground state.", "r²SCAN puts the magnetic metals Cr, Fe and Co too low in energy beside many of their compounds, so one that has been made can seem unstable, most of all where that element is among its competing phases.", "r²SCAN can give a metal moments that are too large, or that the real one lacks, and can choose the wrong order."], "structure": {"cell": {"a": 2.803, "c": 8.059}, "sites": [["Nb", "2g", 0, 0, 0.2206], ["Co", "1c", 0.5, 0.5, 0], ["Au", "1d", 0.5, 0.5, 0.5]], "relaxed_in": "r²SCAN", "starting_structure": "a calculated one from the Alexandria database"}, "values": {"sites": {"Au": {"isomer_shift_mm_per_s": null, "quadrupole_splitting_mm_per_s": -2.44, "Vzz_1e21_V_per_m2": -23.0, "asymmetry": 0, "Vzz_axis": "along c", "contact_hyperfine_field_T": null}}}, "ground_state": {"method": "r²SCAN", "program": "dft", "energy_above_hull_meV_per_atom": 27, "magnetic_order": "antiferromagnetic"}, "notes_on_the_results": {"notes": ["The parameters are for atoms at rest. Velocities are for the γ ray of 77.3 keV. The splitting has the sign of eQVzz, for the ground level's tabulated quadrupole moment Q of +547 mb (Stone, IAEA, INDC(NDS)-0833, 2021).", "At Au the isomer shift comes out as +3.15 mm/s.", "At Au the calculation gives a contact hyperfine field of zero.", "By Löwdin's projections in the DFT code, Au's d orbitals hold 9.56 electrons, and dxy + dx²−y² − (dxz + dyz)/2 − dz² is +0.03, with z along the axis of Vzz. These counts move charge from anions to cations, so they compare only between sites with like neighbours, and to about 0.03 electron. A positive imbalance makes Vzz more positive, but uneven p orbitals, which aren't counted, often outweigh it.", "The isomer shift is against a source in Pt, from the density at the nucleus by a straight line that is fitted to the measured shifts of 12 sites. It misses those by nearly a fifth of their range, so the shift isn't given as a value."]}, "run_times": {"this_property": ["r²SCAN single point with electric field gradients (8 atoms, 3,087 k-points, spin-polarised): 1.8 min on 16 vCPUs (Intel Xeon).", "r²SCAN single point with electric field gradients on a coarser k-mesh as a check (8 atoms, 1,600 k-points, spin-polarised): 1.9 min on 4 vCPUs (Intel Xeon).", "r²SCAN single point (8 atoms, 2,048 k-points, spin-polarised): 41 s on 16 vCPUs (AMD EPYC).", "Together these used 46 vCPU-minutes."]}}